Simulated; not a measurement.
{"formula": "Sc2PtGa3", "space_group": "Pmm2", "property": "electric field gradients and quadrupole couplings", "method": {"name": "r²SCAN", "program": "dft", "known_error": "These runs use's own PAW data, which differ from the ground state's."}, "notes": ["The gradients are for atoms at rest. Vzz is the tensor's principal value of largest size. A coupling is the size of eQVzz/h, for the isotope's tabulated quadrupole moment Q (Stone, IAEA, INDC(NDS)-0833, 2021). A site's number counts its element's sites in the structure's order.", "Spin–orbit coupling is left out, which can move the gradients at and beside Pt. In our tests it moved some heavy elements' by next to nothing, and Bi's in Bi₂Se₃ by over half.", "We haven't compared a gradient at Pt with measurement, so the known error doesn't cover it."], "caution": "Some of these results are doubtful; see the notes after them.", "structure": {"cell": {"a": 3.286, "b": 4.314, "c": 7.455}, "sites": [["Sc", "1a", 0, 0, 0], ["Sc", "1b", 0, 0.5, 0.4722], ["Pt", "1c", 0.5, 0, 0.3211], ["Ga", "1c", 0.5, 0, 0.6544], ["Ga", "1d", 0.5, 0.5, 0.151], ["Ga", "1d", 0.5, 0.5, 0.8197]], "relaxed_in": "r²SCAN", "starting_structure": "a calculated one from the Alexandria database"}, "values": {"sites": {"Sc1": {"Vzz_1e21_V_per_m2": 1.78, "asymmetry": 0.71, "isotope": "45Sc", "quadrupole_coupling_size_MHz": 9.48, "highest_NQR_line_MHz": 1.92}, "Sc2": {"Vzz_1e21_V_per_m2": 2.3, "asymmetry": 0.06, "isotope": "45Sc", "quadrupole_coupling_size_MHz": 12.2, "highest_NQR_line_MHz": 2.62}, "Pt": {"Vzz_1e21_V_per_m2": 36.5, "asymmetry": 0.2, "Vzz_axis": "along a"}, "Ga1": {"Vzz_1e21_V_per_m2": 8.21, "asymmetry": 0.91, "isotope": "69Ga", "quadrupole_coupling_size_MHz": 33.9, "highest_NQR_line_MHz": 19.2}, "Ga2": {"Vzz_1e21_V_per_m2": 10.4, "asymmetry": 0.78, "isotope": "69Ga", "quadrupole_coupling_size_MHz": 43.1, "highest_NQR_line_MHz": 23.6}, "Ga3": {"Vzz_1e21_V_per_m2": 7.2, "asymmetry": 0.41, "isotope": "69Ga", "quadrupole_coupling_size_MHz": 29.8, "highest_NQR_line_MHz": 15.3}}}, "ground_state": {"method": "r²SCAN", "program": "dft", "energy_above_hull_meV_per_atom": 81, "magnetic_order": "none"}, "notes_on_the_results": {"notes": ["By Löwdin's projections in the DFT code, Pt's d orbitals hold 9.00 electrons, and dxy + dx²−y² − (dxz + dyz)/2 − dz² is −0.10, with z along the axis of Vzz. These counts move charge from anions to cations, so they compare only between sites with like neighbours, and to about 0.03 electron. A positive imbalance makes Vzz more positive, but uneven p orbitals, which aren't counted, often outweigh it.", "The gradient at Pt is what is left of large parts that cancel.", "At Sc1, Sc2, Ga1, Ga2 and Ga3, a coarser mesh of k-points may change the gradient by up to a quarter, or by 0.04 × 10²¹ V/m² where it is small.", "Where the asymmetry is near 1, Vzz's sign and axis say little.", "The remaining notes are on the crystal's structure and ground state.", "Another structure of this formula, one from Alexandria in space group Fmmm, lies 20 meV per atom below the crystal."]}, "run_times": {"this_property": ["r²SCAN single point with electric field gradients (6 atoms, 3,744 k-points): 67 s on 4 vCPUs (Intel Xeon).", "r²SCAN single point with electric field gradients on a coarser k-mesh as a check (6 atoms, 1,680 k-points): 1.7 min on 4 vCPUs (Intel Xeon).", "r²SCAN single point (6 atoms, 880 k-points): 95 s on 4 vCPUs (Intel Xeon).", "Together these used 18 vCPU-minutes."]}}